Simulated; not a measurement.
{"formula": "Eu2Pd2In", "space_group": "C2/c", "property": "electric field gradients and quadrupole couplings", "method": {"name": "r²SCAN", "program": "our DFT code", "known_error": "In our tests on 74 crystals, none a known magnet or with a U, 83 quadrupole couplings lay typically 10% from the measured ones, but small ones can be far off, and in four salts with nearly degenerate d orbitals Fe's Mössbauer splittings were mostly 1.6 to 3 times too large."}, "notes": ["The gradients are for atoms at rest. Vzz is the tensor's principal value of largest size. A coupling is the size of eQVzz/h, for the isotope's tabulated quadrupole moment Q (Stone, IAEA, INDC(NDS)-0833, 2021).", "Spin–orbit coupling is left out, which can move the gradients at and beside Eu and In. In our tests it moved some heavy elements' by next to nothing, and Bi's in Bi₂Se₃ by over half.", "The gradient at Pd is what is left of large parts that cancel. In our repeats of gradients over 0.3 × 10²¹ V/m² that passed our other checks, our DFT code's and VASP's sizes differed by over a quarter at 3 of 36 sites of Pd and 12 of 55 of Pt.", "We haven't compared a gradient at Eu with measurement, so the known error doesn't cover it.", "The gradients are those of the magnetic state, whose order, uneven filling of the orbitals or slight distortion can give a site a gradient or an asymmetry that the structure's symmetry forbids. Where it makes a site's atoms differ, the largest is given. An NQR line leaves out the hyperfine field of that order, which would split it.", "The remaining notes are on the crystal's structure and ground state.", "r²SCAN puts Eu's filled 4f levels too high, which narrows the gap of a compound of divalent Eu or closes it, and its volume can be 5% too small.", "r²SCAN can choose the wrong magnetic order in a metal."], "caution": "Some of these results are doubtful; see the notes after them.", "values": {"sites": {"Eu": {"Vzz_1e21_V_per_m2": 8.82, "asymmetry": 0.94, "isotope": "151Eu", "quadrupole_coupling_size_MHz": 193, "highest_NQR_line_MHz": 51.4}, "Pd": {"Vzz_1e21_V_per_m2": 10.7, "asymmetry": 0.57, "isotope": "105Pd", "quadrupole_coupling_size_MHz": 171, "highest_NQR_line_MHz": 48.6}, "In": {"Vzz_1e21_V_per_m2": -4.82, "asymmetry": 0.05, "Vzz_axis": "towards a neighbouring Pd", "isotope": "115In", "quadrupole_coupling_size_MHz": 89.9, "highest_NQR_line_MHz": 15.0}}}, "structure": {"cell": {"a": 10.294, "b": 5.865, "c": 8.267, "beta": 104.8}, "sites": [["Eu", "8f", 0.1475, 0.1462, 0.1475], ["Pd", "8f", 0.1352, 0.363, 0.5024], ["In", "4e", 0, 0.65, 0.25]], "relaxed_in": "r²SCAN", "starting_structure": "a calculated one from the Materials Project"}, "ground_state": {"method": "r²SCAN", "program": "our DFT code", "energy_above_hull_meV_per_atom": 0, "magnetic_order": "ferromagnetic"}, "notes_on_the_results": {"notes": ["By Löwdin's projections, In's p orbital along the axis of Vzz holds 0.75 electrons, and the two across it 0.75 each on average. These counts move charge from anions to cations, so they compare only between sites with like neighbours, and to about 0.03 electron. In our tests an imbalance of under 0.2 electron followed the gradient poorly.", "At Eu and Pd, a coarser mesh of k-points may change the gradient by up to a quarter, or by 0.04 × 10²¹ V/m² where it is small.", "Where the asymmetry is near 1, Vzz's sign and axis say little.", "The remaining notes are on the crystal's structure and ground state.", "Learned potentials relaxed some other structures of this formula and put them higher, and DFT didn't calculate them, so one may still be lower."]}, "run_times": {"this_property": ["Our DFT code, r²SCAN single point with electric field gradients, 2 runs (10 atoms, spin-polarised): 1.9 min (810 k-points) and 3.7 min (1,764 k-points) on 16 vCPUs (AMD EPYC).", "Our DFT code, r²SCAN single point (10 atoms, 400 k-points, spin-polarised): 79 s on 16 vCPUs (AMD EPYC).", "Together these used 1.8 vCPU-hours."]}}